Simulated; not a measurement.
{"series": "Permittivity and gap: perovskite CdMO₃, stress-free", "what_changes": "M", "about": "These values are gathered from the members' own records, and the series may have further members that aren't given here. A pair of members is compared in the methods that have both. The methods disagree on it if two put it in opposite orders, each by more than any stated margin, and it's otherwise too close to tell if one is within that margin. Signs are counted likewise. A percentage is null where the mean size is within the margin. Agreement between methods doesn't show that they're right.", "quantities": [{"quantity": "1000 over the mean static permittivity"}, {"quantity": "the permittivity between fields of ±1 MV/cm along the most polarisable axis", "methods_and_checks": [{"for": ["Hf", "Sn", "Zr"], "about": "DFT in VASP at 0 K, in small ordered cells, from structures that the learned potential PET-MAD proposed. Each functional has its own relaxations. For such cells it has no check against measurements."}, {"for": ["Ti"], "about": "DFT in VASP at 0 K, in small ordered cells, from structures that the learned potential PET-MAD proposed. Each functional has its own relaxations. Of the checks against measurements that bear on such cells, r²SCAN+rVV10 passed none and missed 1, as the members' records say."}], "agreement": {"margin": 6.7, "all methods": {"on_each_pair's_order": {"agree": 3, "disagree": 3}}}}, {"quantity": "the gap, in eV", "methods_and_checks": ["DFT in VASP at 0 K, in small ordered cells, from structures that the learned potential PET-MAD proposed. Each functional has its own relaxations, but for the hybrids and any G₀W₀, which are on the r²SCAN+rVV10 structures. Of the checks against measurements that bear on such cells, HSE06 passed 1 and missed none, as the members' records say."], "agreement": {"margin": 0.02, "all methods": {"on_each_pair's_order": {"agree": 4, "disagree": 0, "too_close_to_tell": 2}}}}]}